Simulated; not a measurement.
{"material": "amorphous C₄₁Si₃₉N₁₃O₇ at 2.547 g/cm³", "nominal_atomic_percent": {"C": 41.0, "N": 13.0, "O": 7.0, "Si": 39.0}, "how_its_cells_were_made": "Learned potentials (NEPs) cooled 6 melts of about 100 atoms (starting temperature 3900 to 4600 K) at 8.6 to 40 K/ps, at the stated density. Of several coolings of each, the amorphous one of lowest energy was annealed by the learned potential PET-MAD. The amorphous ones were 6 from NEP89. VASP, in r²SCAN+rVV10 without spin, then relaxed each glass's atoms at 0 K. Springs hindered gas molecules from forming while it was hot, and O from bonding to C or H. The density is an input. So fast a quench leaves far more dangling bonds than a real film has, and the composition may really crystallise or unmix.", "cell": "Number 3 of 6. One cell's values scatter about the glass's.", "atoms_in_the_cell": {"C": 40, "N": 12, "O": 7, "Si": 38}, "structure": {"method": "A learned potential's quench, last relaxed in r²SCAN+rVV10 by our DFT code.", "cubic_cell_side_angstrom": 10.602, "positions_angstrom": {"C": [[6.94, 2.17, 1.86], [1.73, 8.92, 3.27], [10.48, 5.36, 6.05], [0.19, 6.47, 5.63], [2.44, 8.54, 4.67], [3.68, 8.91, 7.41], [7.48, 5.25, 6.32], [8.68, 7.75, 8.09], [6.74, 8.56, 0.46], [2.72, 4.85, 7.16], [2.57, 8.48, 8.26], [0.11, 9.48, 6.15], [5.54, 7.58, 5.44], [7.34, 3.88, 6.2], [1.18, 1.42, 3.28], [6.37, 9.67, 1.16], [2.05, 0.52, 6.52], [7.7, 7.42, 2.43], [7.11, 3.44, 1.44], [9.17, 10.47, 3.45], [5.84, 4.56, 4.23], [2.09, 3.59, 6.57], [5.05, 0.13, 5.29], [8.72, 1.16, 3.61], [6.95, 7.33, 1.25], [8.18, 0.32, 10.17], [10.6, 8.6, 10.14], [6.46, 3.27, 5.06], [0.72, 0.1, 6.56], [7.91, 6.11, 3.15], [6.3, 6.01, 0.81], [4.38, 1.75, 7.74], [3.76, 5.54, 6.55], [1.54, 7.68, 7.72], [6.31, 9.8, 7.95], [5.13, 0.53, 3.75], [6.02, 6.82, 8.52], [3.64, 0.71, 3.18], [2.57, 1.6, 3.59], [0.97, 8.1, 0.38]], "N": [[7.04, 2.16, 8.47], [9.82, 2.78, 7.64], [7.86, 8.95, 5.42], [4.47, 8.5, 2.9], [8.32, 4.63, 9.09], [0.2, 0.7, 9.32], [5.49, 4.17, 9.62], [0.37, 5.8, 9.11], [5.28, 1.33, 10.4], [8.75, 0.19, 7.37], [3.35, 6.45, 9.78], [3.32, 9.5, 0.58]], "O": [[2.55, 1.48, 10.6], [9.45, 5.18, 0.79], [0.43, 3.32, 10.18], [0.16, 6.46, 2.63], [9.96, 3.88, 2.95], [10.31, 2.77, 5.19], [0.01, 10.54, 1.28]], "Si": [[6.77, 0.76, 0.58], [8.14, 3.24, 7.79], [10.18, 1.02, 7.72], [2.05, 5.95, 8.57], [9.52, 5.34, 2.45], [6.58, 4.91, 2.46], [6.99, 8.43, 9.09], [3.25, 9.64, 2.35], [5.07, 5.89, 9.87], [4.03, 7.53, 4.26], [6.83, 1.78, 3.69], [10.24, 2.39, 3.64], [4.77, 7.11, 7.09], [2.71, 8.16, 10.18], [6.23, 9.33, 5.98], [0.38, 10.47, 2.87], [7.93, 9.05, 3.65], [0.2, 3.61, 6.44], [3.27, 9.92, 5.79], [4.56, 10.38, 8.26], [3.04, 2.99, 4.9], [4.95, 1.97, 5.93], [9.85, 10.35, 10.45], [1.31, 1.97, 9.62], [10.46, 7.49, 8.68], [5.44, 2.5, 9.08], [10.06, 4.63, 9.96], [3.78, 0.39, 10.33], [4.05, 5.09, 4.66], [2.53, 2.0, 7.54], [7.54, 0.48, 8.52], [6.82, 6.11, 4.84], [7.71, 6.15, 7.92], [0.89, 7.8, 2.17], [7.02, 4.44, 10.47], [9.01, 9.22, 6.68], [5.84, 9.57, 2.92], [1.13, 8.02, 5.9]]}}, "density": {"method": "It's an input.", "g_per_cm3": 2.55}, "pressure": {"method": "The static pressure at that density, in r²SCAN+rVV10 by our DFT code.", "known_error": "It was within 1.5 GPa of VASP's in 19 films. It depends on the quench, and isn't a prediction of a deposited film's stress.", "gpa": -6.4}, "thermal_conductivity": {"method": "Calculated by the harmonic theory of Allen and Feldman, in r²SCAN+rVV10 without spin, by our plane-wave PAW DFT code. That relaxed the cell's atoms again at its volume, to 0.003 eV/Å, and found its force constants by perturbation theory, at 500 eV and the k-point (¼, ¼, ¼). They were interpolated to 4×4×4 wavevectors, with the long-ranged forces of the Born charges. A mode's diffusivity sums its couplings to the others by the heat flux, and we gave that sum's delta function a Gaussian's standard deviation of 1.8 meV, which is four spacings of the lower half of the modes. The modes have Bose–Einstein statistics, and the structure is frozen at every temperature. Anharmonicity, the long free paths of sound waves, any electrons' heat and a film's interfaces are left out.", "known_error": "It failed its check, and can read far too low. For 17 films of silicon nitride, silicon and carbon at room temperature, it gave a median 0.7 of the measured value, and 0.4 to 1.0 for eight in ten. It told them apart no better than one constant does. Hydrogenated silicon came out at a third of the measured value, and a bulk diamond-like carbon at under a tenth. Three carbon films read 0.8 to 1.5 at room temperature, and 0.4 to 0.9 at 100 K.", "cautions": ["Some of these results are doubtful; see the notes after them."], "at_300_k_w_per_m_k": 1.1, "along_x_y_and_z_at_300_k_w_per_m_k": [1.09, 1.17, 1.02], "by_temperature_w_per_m_k": {"100 K": 0.44, "150 K": 0.694, "200 K": 0.877, "250 K": 1.01, "300 K": 1.1, "400 K": 1.21, "500 K": 1.27, "600 K": 1.31}, "notes_on_the_results": {"cautions": ["In this cell, halving or doubling the Gaussian changes the value at 100 K by 18%."]}}, "dielectric_response": {"method": "Perturbation theory in r²SCAN+rVV10 by our DFT code, on a shifted 2×2×2 mesh, with the ions' part from the harmonic modes at Γ. One soft mode can dominate that part in a cell.", "known_error": "These weren't checked against measurements, and defect levels in a quenched cell's gap can inflate them. In 16 cells the electronic constant was a median 7% above that of a method in VASP, and the static one 11%.", "electronic_dielectric_constant": 7.13, "static_dielectric_constant": 11.0, "mean_born_charges_e": {"C": -1.43, "N": -2.81, "O": -2.3, "Si": 2.81}}, "run_times": ["r²SCAN+rVV10 relaxation, perturbation theory with a field and Allen–Feldman sums in our DFT code (97 atoms): 576 s on 16 vCPUs (AMD EPYC)."]}